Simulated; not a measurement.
{"film": "amorphous Ga–Zn oxide (Ga:Zn = 1:2)", "defect": "one H in an oxygen vacancy", "method": "Plane-wave PAW DFT in VASP 6.6.1, with the potentials In_d, Ga_d_GW, Zn, O and H, at 450 eV, in a periodic amorphous cell of about 72 metal atoms, made self-consistent at the one k-point (¼, ¼, ¼). Each run begins with a rough one in PBEsol, which in a charged cell gives a BRMIX warning, as it starts from neutral atoms. Every run is a single point at a structure that r²SCAN relaxed in our DFT code, in a cell that a learned potential had quenched. A defect's structure is a minimum from a search about one site. It needn't be the lowest there, nor its charge the stable one. The cell has one defect for about 100 O, and a uniform background cancels any charge. Its O are matched to the perfect film's by the least movement, which also names any vacant site, and a distance from the defect is from the nearest of that site and its H. r²SCAN and LAK are meta-GGAs, and HSE06 is a screened hybrid. A quadrupole coupling, as NMR sees it, is C_Q = eQV_zz/h, where V_zz is the largest principal value in size of the electric field gradient at the nucleus, with the atoms at rest and no spin. η is that tensor's asymmetry, from 0 to 1, and near 1 the sign of C_Q means little. Q is 2.85783 for ²H, −25.58 for ¹⁷O, 772 for ¹¹⁵In, 107 for ⁷¹Ga and 122 for ⁶⁷Zn, in mb (Pyykkö, Mol. Phys. 116, 1328, 2018), the last good to 8%. The cores are frozen, so their polarisation is left out. The atoms described are any H, any hydroxyl's O, the nearest metal to any H on metal and, where electrons are trapped, the nearby metal or pair of metals whose spheres gain most s electrons in r²SCAN. Beside an H, those must also match the metals that hold the electrons in our DFT code. If that leaves no O or no metal, the most changed one is added, which is that within 4 Å whose 1s level the defect moves most, up or down. In, Ga and Zn count as bonded to O within 2.65, 2.35 and 2.5 Å, and to H within 2.45, 2.2 and 2.25, and H to O within 1.3.", "film's_making": "The film is modelled by 7 cubic, periodic and stoichiometric cells of 156 atoms, with no surface and no hydrogen of their own. A learned potential cooled each from a melt, at 30 K/ps from 1,900 to 700 K, at no pressure. Most compositions were cooled more slowly, but those like this one then tend to crystallise. 1 more of this film's cells was dropped for beginning to crystallise. r²SCAN relaxed the cells to zero pressure, though a cube keeps a shear stress of about 1 GPa, and aged them: it put a vacancy (neutral, and +2) or a proton at each O, or a hydride beside each metal atom, relaxed, undid that and relaxed again, and kept any form that was over 0.04 eV lower with no O–O or metal–metal bond. A wider search can still find lower ones. A sputtered or ALD film isn't made so, and its structure may differ.", "known_errors": "Against PySCF's r²SCAN with all electrons in 11 small molecules, the gradients at In, Ga and Zn were on average 10 to 12% too small with the usual potentials, and 2 to 4% with semicore ones, which free the next s and p shells. With either they were about 4% too small at O, and 3% too large at H. In four cells of amorphous InGaZnO₄, semicore potentials raised In's by 10%, Ga's by 9% and Zn's by 4%. No value here is corrected for that. In five defects' cells with the usual potentials, a cutoff of 600 eV or four k-points moved an element's in r²SCAN by under 1% on average. No larger cell was tried, and no second code has repeated a film.", "lab_check": "Against seven measured couplings of Zn, Ga and O in crystalline oxides and hydroxides, r²SCAN's median miss was 20%, which misses our bar of 15%, LAK's 20% and HSE06's 18%. r²SCAN's were 20 to 26% too small at three Ga, 43% at the one Zn, and up to 17% too large at three O. With semicore potentials, which we tried afterwards, its median miss was 18%. We found none at In or H, or in a film.", "series": "Quadrupole couplings: single H atoms in oxygen vacancies in amorphous Ga–Zn oxide (Ga:Zn = 1:2)", "cell": {"name": "cell 1, site 123", "atoms_with_no_defect": "Ga24 Zn48 O84", "side_Å": 12.56, "film's_density_g/cm³": 5.14}, "charge": "+1", "hydrogen_is": "H on metal", "metals_about_the_vacant_site_in_the_perfect_film": "GaZn3", "atoms_within_4_Å_of_the_defect_or_described_below,_by_their_numbers_in_this_cell,_xyz_in_Å": "the vacant site: 0.19 0.36 0.05; H 155: 0.00 0.00 0.00; Ga 15: 0.63 -1.03 1.16; Zn 33: -1.11 -0.15 -1.29; Zn 59: -0.21 1.74 2.00; O 93: -0.55 -0.03 2.38; O 116: 2.41 -0.31 1.25; O 84: 1.11 -2.44 -0.10; O 94: 0.10 0.28 -2.68; O 133: -2.86 0.31 -0.62; Zn 66: 3.12 1.17 0.22; Zn 42: 1.26 1.75 -2.57; O 77: -1.36 -2.35 -1.62; O 115: 2.39 2.34 -1.07; O 103: -1.95 -2.37 1.30; O 128: -2.03 2.41 1.48; O 86: 1.03 3.08 1.93; Zn 30: -3.17 -0.96 0.83; Ga 23: 0.40 -3.06 -1.65; O 131: 0.69 -2.34 2.57", "nuclei": [{"nucleus": "²H of atom 155", "is": "an H on metal", "neighbours_(and_how_many_O_each_metal_has)": "Ga at 1.68 Å (4 O), Zn at 1.71 Å (3 O); nearest O at 2.45 and 2.68 Å", "C_Q_MHz": {"r²SCAN": 0.075, "LAK": 0.077, "HSE06": 0.077}, "η": {"r²SCAN": 0.26, "LAK": 0.25, "HSE06": 0.27}}, {"nucleus": "¹⁷O of atom 103", "is": "the most changed O within 4 Å", "neighbours_(and_how_many_O_each_metal_has)": "Ga at 1.82 Å (4 O), Zn at 1.93 Å (4 O), Zn at 1.93 Å (4 O)", "from_the_defect_Å": 3.33, "in_the_perfect_film": "Ga at 1.81 Å (4 O), Zn at 1.89 Å (4 O), Zn at 1.97 Å (4 O)", "moved_from_there_Å": 0.19, "in_the_perfect_film_in_r²SCAN": {"C_Q_MHz": 4.29, "η": 0.99}, "C_Q_MHz": {"r²SCAN": 4.45, "LAK": -4.12, "HSE06": 4.62}, "η": {"r²SCAN": 0.99, "LAK": 0.98, "HSE06": 0.99}}, {"nucleus": "⁷¹Ga of atom 15", "is": "the nearest metal to an H on metal", "neighbours": "O at 1.92, 1.93, 1.95 and 1.97 Å; H at 1.68 Å; nearest metal Zn at 2.96 Å", "from_the_defect_Å": 1.68, "in_the_perfect_film": "O at 1.89, 1.90, 1.91, 1.96 and 2.12 Å; nearest metal Zn at 2.83 Å", "moved_from_there_Å": 0.06, "in_the_perfect_film_in_r²SCAN": {"C_Q_MHz": -23.6, "η": 0.62}, "C_Q_MHz": {"r²SCAN": 16.0, "LAK": 16.1, "HSE06": 16.4}, "η": {"r²SCAN": 0.69, "LAK": 0.72, "HSE06": 0.68}}], "other_atoms_within_4_Å": {"columns": "the atom (and its neighbours), its distance from the defect in Å, C_Q in MHz in the perfect film in r²SCAN, the same here in r²SCAN, LAK and HSE06, and η here in r²SCAN", "rows": ["Zn 33 (3 O and 1 H, was 4 O) 1.71 36.8 -31.6 -31.8 -33.4 0.58", "Zn 59 (3 O, was 4 O) 2.43 24.8 51.7 52.3 52.8 0.76", "O 93 (Ga2Zn, was Ga2Zn2) 2.45 -2.05 5.49 5.11 5.68 0.46", "O 116 (GaZn3) 2.61 1.74 -2.34 -2.17 -2.49 0.40", "O 84 (Ga2Zn) 2.68 4.68 -4.40 -4.12 -4.59 0.95", "O 94 (Zn3) 2.69 5.02 5.10 4.66 5.30 0.39", "O 133 (Zn4) 2.94 3.28 2.26 2.09 2.34 0.25", "Zn 66 (4 O) 3.04 -35.0 -26.7 -27.0 -28.0 0.67", "Zn 42 (4 O) 3.14 -24.7 -24.5 -24.6 -25.9 0.84", "O 77 (Ga2Zn2) 3.16 -2.22 -1.91 -1.87 -1.98 0.53", "O 115 (Zn4) 3.16 2.12 2.08 1.89 2.16 0.35", "O 128 (Zn4) 3.35 3.07 3.48 3.33 3.58 0.49", "O 86 (Zn3, was Zn4) 3.41 5.02 3.33 3.09 3.45 0.95", "Zn 30 (4 O) 3.42 23.4 40.9 41.7 41.4 0.12", "Ga 23 (4 O) 3.49 20.9 21.1 21.0 21.8 0.71", "O 131 (Ga2Zn2) 3.55 4.31 3.67 3.52 3.79 0.36"]}, "run_times": ["r²SCAN ground state, with core levels and field gradients, in VASP, 2 runs (156 atoms): 453 to 458 s each on 16 vCPUs (AMD EPYC, Intel Xeon).", "LAK ground state, with core levels and field gradients, in VASP (156 atoms): 526 s on 16 vCPUs (Intel Xeon).", "HSE06 ground state, with core levels and field gradients, in VASP (156 atoms): 1,717 s on 16 vCPUs (Intel Xeon)."]}